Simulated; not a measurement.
{"formula": "Sn2Ta2O7", "space_group": "Fd-3m", "property": "the band gap in LAK, TASK, mTASK or HLE17, semilocal stand-ins for a hybrid", "method": {"name": "a meta-GGA made for gaps, starting from the crystal as relaxed in r²SCAN", "program": "VASP 6.6.1", "settings": {"functional": "mTASK"}, "run_in": "mTASK", "in_general": "Each meta-GGA is self-consistent on the ground state's structure and magnetic order, without spin–orbit coupling. Against measured gaps, our mean signed errors for s–p semiconductors and for insulators over 4.5 eV were: TASK +0.1 and −0.5 eV, mTASK +0.4 and +0.5, LAK −0.2 and −2.4, HLE17 −0.3 and −1.7, and r²SCAN −0.6 and −2.5. All were low for oxides with empty d shells, and TASK averaged −0.7 in oxides and fluorides. VASP gives the levels, and our own scripts find the band edges. Any check in GPAW calls Libxc through a wrapper of our own for LAK and HLE17, and makes some of its PAW files afresh."}, "values": {"band_gap_in_mTASK_in_eV": 1.94, "excess_of_the_least_direct_gap_over_the_band_gap_in_mTASK_in_eV": 0.22}, "structure": {"origin_choice": 2, "cell": {"a": 10.629}, "sites": [["Sn", "16c", 0, 0, 0], ["Ta", "16d", 0.5, 0.5, 0.5], ["O", "8a", 0.125, 0.125, 0.125], ["O", "48f", 0.4377, 0.125, 0.125]], "relaxed_in": "r²SCAN", "starting_structure": "a calculated one from the Materials Project"}, "notes_on_the_results": {"notes": ["Band gap in mTASK, by VASP, on the structure that r²SCAN gave: 1.94 eV, indirect, from L to Γ. The least direct gap is 2.15 eV, at L.", "Band gap in r²SCAN itself, by our DFT code in the ground state: 1.65 eV, indirect, from L to Γ."]}, "run_times": {"this_calculation": ["VASP, mTASK ground state and band-edge search (22 atoms, 3×3×3 k-mesh): 3.0 min on 16 vCPUs (Intel Xeon)."]}}